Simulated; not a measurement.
{"material": "LuNi4As2", "space_group": "P4_2/mnm (136)", "method": "Plane-wave PAW DFT in our DFT code, on a perfect, fully ordered crystal, which may really be disordered, or stable only at another pressure or temperature. The main method, r²SCAN, relaxed it at 0 K within its space group, and searched its primitive cell for a lower electronic or magnetic state. Its Fermi surface is in r²SCAN, PBEsol, LAK (the meta-GGA of Lebeda, Aschebrock and Kümmel), HSE06 and r²SCAN with spin–orbit coupling, all from that structure and any moments, with no further search. Spin–orbit coupling is left out unless it's named. The interpolated bands were cut into sheets at a row of energies, for a thermal mean at 295 K, and Chambers's formula was summed over the electrons' semiclassical orbits on them, without magnetic breakdown. Except in any section on phonons, the scattering isn't calculated. Every state is assumed to have either the same mean free path λ or the same relaxation time, whose size then cancels from the weak-field Hall coefficient. In r²SCAN, PBEsol, LAK, HSE06 and r²SCAN with spin–orbit coupling the sheets are the program's coarser ones, since the run with the usual ones failed. The Hall tensors for assumed scattering in r²SCAN, PBEsol, LAK, HSE06 and r²SCAN with spin–orbit coupling, at 295 K, and any bands' parts of them, come instead from further runs, in which our own code summed the weak-field limit of Chambers's formula over the sheets' triangles, with no orbits. Those sheets were cut at the usual accuracy. In HSE06 that sum took a denser row of energies, since its terms change sharply with energy.", "definitions": "The Hall tensor R is that of E = (R B) × J, and is negative for electrons. Its mean is a third of its trace. The Hall density is 1/|eR|, from that mean, and counts the carriers only for a single round pocket. ρλ is the resistivity times an equal path, and its mean is that of the mean conductivity. The Hall mobility is the size of the mean R over the mean resistivity, so in an anisotropic metal it mixes directions. It's left out where the anisotropy is extreme, or puts it above the mobility for every choice of axes. The ballistic conductance is per area of the named plane. x lies along a, y in the plane of a and b, and z at right angles to both.", "tests": "Our tests, as shares of a Hall tensor's largest component (or of 0.5e-10 m³/C, if that is more), for assumed scattering: in the main method, finer meshes and sheets moved about 4,000 metals' tensors at 0 K by a median 0.3%, about one in 100 by over 10%, and the worst by 56%. Our own sum over the triangles stands in for the orbits where the usual sheets failed, where ρλ differs over tenfold between directions, or where the tensors at 0 and 295 K lie very far apart. In PBEsol, VASP with BoltzTraP2 repeated 131 cells of up to 8 atoms within a median 2.5% for equal paths and 5% for equal times, though a tenth were over about 20% off, and the worst 73%. The finer settings moved the mean transverse magnetoresistance at 100 T nm by a median 0.3% of itself and up to 20%, where it's over 0.001%. HSE06's k-mesh is twice as coarse as the others', and neither it nor the phonons' meshes were tested.", "lab_check": "Our Hall coefficients missed their lab check, which was fixed beforehand for equal paths. In 15 nonmagnetic compounds at room temperature, two of them silicides and none an aluminide, the main method's differed from the measured ones by a median 59%, with one sign wrong, and 5 of 14 elements' signs were wrong too. For equal times the compounds' differed by 57%, with no sign wrong. With the phonons' own scattering they differed by 39%, with no sign wrong, in the 14 that gave a value. Most of the measurements are of films or were read off figures, and three doubtful ones were left out. Other studies of three of our worst misses, which we looked for only afterwards, differ from those used by up to tenfold and lie nearer to ours, so these figures may overstate our errors up to twofold.", "series": ["Crystals in P4_2/mnm with 4 As, 8 Ni and 2 X in the primitive cell: Hall coefficients"], "doubts": ["Some of these results are doubtful; see the notes after them."], "with_the_phonons'_scattering": "Its phonons weren't calculated, so its stability is unchecked too.", "Hall_coefficient_at_295_K_for_assumed_scattering_1e-10_m3_C": {"r²SCAN": {"equal_mean_free_paths": {"field along a": -2.6, "field along c": -0.147, "mean": -1.78}, "equal_relaxation_times": {"field along a": 0.967, "field along c": 6.28, "mean": 2.74}}, "PBEsol": {"equal_mean_free_paths": {"field along a": -2.08, "field along c": 1.2, "mean": -0.987}, "equal_relaxation_times": {"field along a": 1.33, "field along c": 6.74, "mean": 3.13}}, "LAK": {"equal_mean_free_paths": {"field along a": -2.5, "field along c": 0.475, "mean": -1.5}, "equal_relaxation_times": {"field along a": 0.899, "field along c": 6.86, "mean": 2.89}}, "HSE06": {"equal_mean_free_paths": {"field along a": -0.431, "field along c": -0.727, "mean": -0.53}, "equal_relaxation_times": {"field along a": 1.96, "field along c": 5.84, "mean": 3.25}}, "r²SCAN with spin–orbit coupling": {"equal_mean_free_paths": {"field along a": -2.55, "field along c": -0.281, "mean": -1.79}, "equal_relaxation_times": {"field along a": 1.32, "field along c": 6.88, "mean": 3.17}}}, "its_mean_for_equal_paths": {"sign": "All 5 methods with a value have it negative, though they share that assumption.", "range_across_methods_1e-10_m3_C": 1.26, "as_percent_of_their_mean_size": 96.0, "equal_times_give_the_opposite_sign_in": ["r²SCAN", "PBEsol", "LAK", "HSE06", "r²SCAN with spin–orbit coupling"]}, "by_band_in_r²SCAN_for_equal_paths": {"about": "The bands near the Fermi level, upwards in energy, but for those with next to no part. Two that a screw axis sticks together on a face of the zone count as one.", "bands": [{"percent_of_the_conductivity": 28.8, "part_of_the_mean_Hall_coefficient_1e-10_m3_C": 1.24}, {"percent_of_the_conductivity": 44.0, "part_of_the_mean_Hall_coefficient_1e-10_m3_C": 2.24}, {"percent_of_the_conductivity": 27.2, "part_of_the_mean_Hall_coefficient_1e-10_m3_C": -5.26}]}, "magnetoresistance": {"about": "The rise of the resistivity in a field, in % and to no finer than 0.001, for equal paths. It depends only on the field times the path. A mean is over fields and currents along x, y and z. These values have no lab check.", "transverse_mean": {"r²SCAN": {"100 T nm": 3.1, "1000 T nm": 56.0}, "PBEsol": {"100 T nm": 3.3, "1000 T nm": 58.0}, "LAK": {"100 T nm": 3.1, "1000 T nm": 57.0}, "HSE06": {"100 T nm": 3.8, "1000 T nm": 63.0}, "r²SCAN with spin–orbit coupling": {"100 T nm": 3.7, "1000 T nm": 64.0}}, "longitudinal_mean": {"r²SCAN": {"100 T nm": 1.5, "1000 T nm": 20.0}, "PBEsol": {"100 T nm": 1.6, "1000 T nm": 22.0}, "LAK": {"100 T nm": 1.5, "1000 T nm": 21.0}, "HSE06": {"100 T nm": 1.6, "1000 T nm": 23.0}, "r²SCAN with spin–orbit coupling": {"100 T nm": 1.3, "1000 T nm": 16.0}}, "in_r²SCAN_at_100_T_nm": {"field along x": {"current along x": 1.7, "current along y": 4.8, "current along z": 1.6}, "field along y": {"current along x": 4.8, "current along y": 1.8, "current along z": 1.6}, "field along z": {"current along x": 3.0, "current along y": 3.0, "current along z": 0.95}}}, "Fermi_surface": {"r²SCAN": {"rho_lambda_1e-16_ohm_m2": {"along a": 23.0, "along c": 11.1, "mean": 17.0}, "mean_speed_1e5_m_s": 3.05, "ballistic_conductance_1e15_S_m2": {"(001)": 0.575, "(100)": 0.349, "(110)": 0.366, "(101)": 0.537, "(111)": 0.511}}, "PBEsol": {"rho_lambda_1e-16_ohm_m2": {"along a": 23.6, "along c": 11.2, "mean": 17.3}, "mean_speed_1e5_m_s": 2.95, "ballistic_conductance_1e15_S_m2": {"(001)": 0.562, "(100)": 0.34, "(110)": 0.353, "(101)": 0.527, "(111)": 0.503}}, "LAK": {"rho_lambda_1e-16_ohm_m2": {"along a": 22.5, "along c": 11.4, "mean": 17.0}, "mean_speed_1e5_m_s": 3.02, "ballistic_conductance_1e15_S_m2": {"(001)": 0.566, "(100)": 0.354, "(110)": 0.374, "(101)": 0.53, "(111)": 0.505}}, "HSE06": {"rho_lambda_1e-16_ohm_m2": {"along a": 16.9, "along c": 14.1, "mean": 15.8}, "mean_speed_1e5_m_s": 4.05, "ballistic_conductance_1e15_S_m2": {"(001)": 0.509, "(100)": 0.44, "(110)": 0.458, "(101)": 0.498, "(111)": 0.489}}, "r²SCAN with spin–orbit coupling": {"rho_lambda_1e-16_ohm_m2": {"along a": 24.7, "along c": 11.2, "mean": 17.6}, "mean_speed_1e5_m_s": 2.99, "ballistic_conductance_1e15_S_m2": {"(001)": 0.562, "(100)": 0.328, "(110)": 0.343, "(101)": 0.525, "(111)": 0.499}}}, "at_0_K": {"Hall_coefficient_1e-10_m3_C": {"r²SCAN": {"equal_mean_free_paths": {"field along a": -6.24, "field along c": -7.09, "mean": -6.53}, "equal_relaxation_times": {"field along a": 0.016, "field along c": 4.6, "mean": 1.54}}}, "largest_change_of_a_component_with_finer_meshes_and_sheets_in_r²SCAN": {"equal_mean_free_paths": {"1e-10_m3_C": 0.022, "percent_of_the_largest_component": 0.3}, "equal_relaxation_times": {"1e-10_m3_C": 0.01, "percent_of_the_largest_component": 0.2}}}, "copper_calculated_likewise": {"Hall_coefficient_at_295_K_1e-10_m3_C": {"with_the_phonons'_scattering": {"r²SCAN": -0.399, "PBEsol": -0.389, "RPBE": -0.477}, "equal_mean_free_paths": {"r²SCAN": -0.357, "PBEsol": -0.358, "LAK": -0.35, "HSE06": -0.375}, "equal_relaxation_times": {"r²SCAN": -0.452, "PBEsol": -0.453, "LAK": -0.444, "HSE06": -0.472}}, "transverse_magnetoresistance_at_100_T_nm_percent": {"r²SCAN": 0.027, "PBEsol": 0.027, "LAK": 0.027, "HSE06": 0.028}}, "structure_in_r²SCAN": {"conventional_cell": {"lengths_A": [7.1372, 7.1372, 3.719], "angles_deg": [90.0, 90.0, 90.0]}, "primitive_vectors_A": [[7.1372, 0.0, 0.0], [0.0, 7.1372, 0.0], [0.0, 0.0, 3.719]], "fractional_sites": [["Lu", 0.0, 0.0, 0.0], ["Lu", 0.5, 0.5, 0.5], ["Ni", 0.1549, 0.5878, 0.0], ["Ni", 0.8451, 0.4122, 0.0], ["Ni", 0.9122, 0.6549, 0.5], ["Ni", 0.0878, 0.3451, 0.5], ["Ni", 0.3451, 0.0878, 0.5], ["Ni", 0.6549, 0.9122, 0.5], ["Ni", 0.5878, 0.1549, 0.0], ["Ni", 0.4122, 0.8451, 0.0], ["As", 0.282, 0.282, 0.0], ["As", 0.718, 0.718, 0.0], ["As", 0.218, 0.782, 0.5], ["As", 0.782, 0.218, 0.5]]}, "notes_on_the_results": {"doubts": ["In HSE06 the program warned of a possible lower state, with a gap or unpaired spins, though true metals can get that warning too. None was searched for.", "The mean Hall coefficient's sign depends on the scattering: r²SCAN's for equal paths is the opposite of that for equal times, and so may be wrong.", "In r²SCAN its bands' parts of the mean Hall coefficient for equal paths nearly cancel, so unequal scattering could change even its sign.", "In r²SCAN its ρλ differs 2.1-fold between directions, so a polycrystal's Hall coefficient can lie far from this mean.", "In r²SCAN, PBEsol and LAK the Hall tensor's terms change sharply with energy, which our row of energies may not resolve, so at 295 K it may be 10% off or more."]}, "run_times": ["r²SCAN relaxation of the crystal, with a search for lower electronic states, in our DFT code (14 atoms): 484 s on 32 vCPUs (Intel Xeon).", "r²SCAN Fermi sheets at 295 K, with their orbits in a magnetic field, in our DFT code, in which at least one calculation stopped for want of memory: 133 s on 16 vCPUs (AMD EPYC 9755).", "r²SCAN Fermi sheets at 295 K, with their orbits in a magnetic field, in our DFT code (14 atoms): 42 s on 16 vCPUs (AMD EPYC).", "r²SCAN Fermi sheets at 0 K, with their orbits in a magnetic field, in our DFT code, 2 runs (14 atoms): 90 to 94 s each on 16 vCPUs (AMD EPYC, Intel Xeon).", "PBEsol Fermi sheets at 295 K, with their orbits in a magnetic field, in our DFT code, in which at least one calculation stopped for want of memory: 80 s on 16 vCPUs (AMD EPYC).", "PBEsol Fermi sheets at 295 K, with their orbits in a magnetic field, in our DFT code (14 atoms): 50 s on 16 vCPUs (AMD EPYC 9755).", "LAK Fermi sheets at 295 K, with their orbits in a magnetic field, in our DFT code, in which at least one calculation stopped for want of memory: 159 s on 16 vCPUs (Intel Xeon).", "LAK Fermi sheets at 295 K, with their orbits in a magnetic field, in our DFT code (14 atoms): 74 s on 16 vCPUs (Intel Xeon).", "HSE06 Fermi sheets at 295 K, with their orbits in a magnetic field, in our DFT code, in which at least one calculation stopped for want of memory: 159 s on 16 vCPUs (AMD EPYC).", "HSE06 Fermi sheets at 295 K, with their orbits in a magnetic field, in our DFT code (14 atoms): 86 s on 16 vCPUs (AMD EPYC).", "r²SCAN with spin–orbit coupling Fermi sheets at 295 K, with their orbits in a magnetic field, in our DFT code, in which at least one calculation stopped for want of memory: 1,003 s on 16 vCPUs (Intel Xeon).", "r²SCAN with spin–orbit coupling Fermi sheets at 295 K, with their orbits in a magnetic field, in our DFT code (14 atoms): 87 s on 16 vCPUs (AMD EPYC).", "r²SCAN Fermi sheets at 295 K, for the sum over their triangles, in our DFT code (14 atoms): 289 s on 16 vCPUs (AMD EPYC).", "PBEsol Fermi sheets at 295 K, for the sum over their triangles, in our DFT code (14 atoms): 229 s on 16 vCPUs (AMD EPYC).", "LAK Fermi sheets at 295 K, for the sum over their triangles, in our DFT code (14 atoms): 278 s on 16 vCPUs (AMD EPYC).", "HSE06 Fermi sheets at 295 K, for the sum over their triangles, in our DFT code, 2 runs (14 atoms): 1,337 to 1,813 s each on 16 vCPUs (AMD EPYC).", "r²SCAN with spin–orbit coupling Fermi sheets at 295 K, for the sum over their triangles, in our DFT code (14 atoms): 2,426 s on 16 vCPUs (Intel Xeon)."]}